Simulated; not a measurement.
{"formula": "Fe6IrGe", "space_group": "R-3m", "property": "relaxed structure and formation energy", "method": {"name": "r²SCAN", "program": "dft", "known_error": "On magnetic metals in our tests, it missed measured formation enthalpies by 0.08 eV per atom and volumes by 2% on average. Its competing phases and elements may have used any of our builds. Put on one zero, their energies agreed within 0.13 meV per atom in nine of ten, but about one magnetic run in fifty ended in another state."}, "notes": ["A learned potential took the relaxation's first steps, and DFT finished it. No distortion of lower symmetry was looked for, except any that an order of spins or orbitals brings, so the crystal may be unstable against one.", "The values with spin–orbit coupling rest on a further run, with no atom moved and the spins started along c. All the others leave it out.", "The hull is built from a list of measured and predicted phases of these elements, in the same method. Most of those were relaxed by a learned potential and then loosely by DFT, which in a few left the potential's cell as it was.", "In our tests the cohesive energies of 22 transition metals missed by 0.4 eV per atom on average, and a compound carries its elements' errors in proportion.", "The states at the Fermi level are averaged over about 0.1 eV.", "A label such as Fe1 counts that element's sites, in the structure's order.", "The formation energy is relative to ferromagnetic bcc Fe, fcc Ir and diamond Ge.", "Our list of phases has no other structure of this formula, so none was compared.", "r²SCAN puts the magnetic metals Cr, Fe and Co too low in energy beside many of their compounds, so one that has been made can seem unstable, most of all where that element is among its competing phases. In our tests, the formation energies of CoSb, Co₂P, Zr₂Co, HfCo₂, FeGe, FeSi and Cr₃Si lay about 0.1 to 0.2 eV per atom above measured ones, but those of Pt's alloys with Cr or Fe (CrPt₃, FePt, FePt₃ and Fe₃Pt) lay about as far below.", "The magnetic orders were compared without spin–orbit coupling, which is strong on Ir, and can change which is lowest.", "r²SCAN can give a metal moments that are too large, or that the real one lacks, and can choose the wrong order."], "structure": {"cell": {"a": 4.126, "c": 20.359}, "sites": [["Fe", "6c", 0, 0, 0.1247], ["Fe", "6c", 0, 0, 0.2476], ["Fe", "6c", 0, 0, 0.3749], ["Ir", "3a", 0, 0, 0], ["Ge", "3b", 0, 0, 0.5]], "relaxed_in": "r²SCAN", "before_relaxation": {"source": "a calculated one from the Alexandria database", "space_group": "R-3m", "cell": {"a": 4.119, "c": 20.169}, "sites": [["Fe", "6c", 0, 0, 0.1256], ["Fe", "6c", 0, 0, 0.2492], ["Fe", "6c", 0, 0, 0.3756], ["Ir", "3a", 0, 0, 0], ["Ge", "3b", 0, 0, 0.5]]}}, "values": {"formation_energy_eV_per_atom": -0.083, "energy_above_hull_meV_per_atom": 38, "cohesive_energy_eV_per_atom": 4.96, "band_gap_eV": 0.0, "states_at_fermi_level_per_eV_per_atom": 0.63, "unenhanced_sommerfeld_coefficient_mJ_per_K2_per_mol_of_atoms": 1.48, "density_g_per_cm3": 9.96, "volume_Å3_per_atom": 12.5, "magnetic_order": "ferromagnetic", "kind_of_order_is_decided_in_this_method": true, "net_moment_μB_per_formula_unit": 17.4, "formation_energy_with_spin_orbit_eV_per_atom": -0.082, "band_gap_with_spin_orbit_eV": 0.0, "states_at_fermi_level_with_spin_orbit_per_eV_per_atom": 0.62, "dimensions_of_bonding": 3, "is_polar": false, "nearest_neighbours_Å": {"Fe–Fe": 2.5, "Fe–Ge": 2.53, "Fe–Ir": 2.53}, "neighbours": {"Fe1": "10 Fe (4 at 2.50 to 2.51 and 6 at 2.92 to 2.93 Å), 3 Ge at 2.53 Å and 1 Ir at 2.54 Å", "Fe2": "8 Fe at 2.50 to 2.59 Å, 3 Ge at 2.90 Å and 3 Ir at 2.95 Å", "Fe3": "3 Ir at 2.53 Å, 10 Fe (3 at 2.55, 1 at 2.59 and 6 at 2.92 Å) and 1 Ge at 2.55 Å", "Ir": "14 Fe (6 at 2.53, 2 at 2.54 and 6 at 2.95 Å)", "Ge": "14 Fe (6 at 2.53, 2 at 2.55 and 6 at 2.90 Å)"}, "lowest_mixture_of_other_formulas": [{"formula": "Fe13Ir3", "space_group": "P4/mmm", "share_of_atoms": 0.557, "formation_energy_eV_per_atom": -0.133, "structure_is_by_analogy": true}, {"formula": "Fe3Ge", "space_group": "Pm-3m", "share_of_atoms": 0.397, "formation_energy_eV_per_atom": -0.075, "structure_is_from": "the Materials Project"}, {"formula": "Ir4Ge5", "space_group": "P-4c2", "share_of_atoms": 0.046, "formation_energy_eV_per_atom": -0.355, "structure_is_from": "the Materials Project"}], "energy_above_that_mixture_meV_per_atom": 38}, "run_times": {"relaxation_and_ground_state": ["The learned potential PET-OMat, first guess at the structure, which DFT may not use (8 atoms): 11 s on 4 vCPUs (AMD EPYC).", "r²SCAN single point, 21 runs: from 7 s (8 atoms, 392 k-points, spin-polarised, light settings) to 42 s (8 atoms, 864 k-points, spin-polarised) on 4 vCPUs (Intel Xeon), summing to 6.0 min.", "r²SCAN single point, 19 runs (spin-polarised): from 9 s (16 atoms, 196 k-points, light settings) to 45 s (16 atoms, 420 k-points) on 16 vCPUs, summing to 6.0 min.", "r²SCAN relaxation, 5 runs (spin-polarised): from 17 s (8 atoms, 500 k-points, 6 steps) to 52 s (16 atoms, 210 k-points, 7 steps) on 16 vCPUs (Intel Xeon), summing to 2.4 min.", "r²SCAN single point with band energies (8 atoms, 864 k-points, bands at 213 k-points, spin-polarised): 21 s on 16 vCPUs (Intel Xeon).", "r²SCAN single point with density of states (8 atoms, 196 k-points, 1,568-point k-mesh for the density of states, spin-polarised): 12 s on 16 vCPUs (Intel Xeon).", "r²SCAN+SOC single point with density of states (8 atoms, 196 k-points, 1,568-point k-mesh for the density of states): 61 s on 16 vCPUs (Intel Xeon).", "Together these used 3.1 vCPU-hours."]}}